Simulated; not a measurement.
{"formula": "WFe2", "space_group": "P6_3/mmc", "property": "surface energy and work function", "of": {"face": "(1 0 -1 1)", "termination": "half a plane of Fe, with 2 Fe at 0.29 Å beneath it as cut"}, "method": {"name": "r²SCAN on a slab", "program": "dft", "known_error": "In our r²SCAN tests on four faces of Fe and Ni, work functions were 0.25 to 1.0 eV too low, and Fe's mean surface energy matched measurement; other magnets' are untested."}, "notes": ["The slab was started in the crystal's magnetic order, and no other was tried at the face.", "The surface stress is rough: in our test on one face of a metal, it went from 0.8 to 1.9 N/m with the mesh and the thickness.", "The moments are sizes, for each element's outermost atoms, however deep those lie. Each is within a sphere whose radius is about 0.4 of its atom's shortest bond, so a change in that bond at the face changes the value by that alone.", "The cut leaves half of one plane on each side, and a face that ends in a whole plane can have very different values.", "The cut breaks 44.9 W–Fe (2.77 to 2.82 Å), 16.6 Fe–Fe (2.35 to 2.41 Å) and 7.1 W–W (2.92 Å) bonds per nm², for the two new faces together.", "The slab is bare and stoichiometric. A learned potential (PET-OMat) chose its cut and starting positions, from which r²SCAN relaxed it. A reconstruction may have been missed, and no other thickness was tried.", "The values leave out spin–orbit coupling.", "The remaining notes are on the crystal's structure and ground state.", "r²SCAN puts the magnetic metals Cr, Fe and Co too low in energy beside many of their compounds, so one that has been made can seem unstable, most of all where that element is among its competing phases.", "r²SCAN can give a metal moments that are too large, or that the real one lacks, and can choose the wrong order."], "structure": {"cell": {"a": 4.785, "c": 7.806}, "sites": [["W", "4f", "1/3", "2/3", 0.06], ["Fe", "2a", 0, 0, 0], ["Fe", "6h", 0.8301, 0.6602, 0.25]], "relaxed_in": "r²SCAN", "starting_structure": "a calculated one from the Materials Project", "slab": {"atoms": 72, "thickness_A": 11.0, "surface_cell": {"a": 9.16, "b": 9.57, "gamma": 105.1}}}, "values": {"surface_energy_J_per_m2": 2.9, "work_function_eV": 4.33, "tensile_surface_stress_averaged_over_directions_N_per_m": 3.5, "outer_atoms_move_out_from_slab_middle_A": {"Fe": -0.21}, "moment_within_spheres_of_topmost_atoms_μB": {"Fe": 3.01}, "their_moment_within_spheres_in_the_crystal_μB": {"Fe": 2.66}}, "ground_state": {"method": "r²SCAN", "program": "dft", "energy_above_hull_meV_per_atom": 133, "magnetic_order": "ferromagnetic"}, "notes_on_the_results": {"notes": ["Another cut of this face gives 3.09 J/m², as the mean of its two sides."]}, "run_times": {"this_property": ["The learned potential PET-OMat, first guess at the structure, which DFT may not use (12 atoms): 12 s on 4 vCPUs (AMD EPYC).", "The learned potential PET-OMat, screening and relaxations of candidate slabs, 4 runs (at most 96 atoms): from 64 s (1 face) to 2.6 min (12 faces) on 16 vCPUs, summing to 6.5 min.", "r²SCAN relaxation in a fixed cell, 3 runs (36 atoms, spin-polarised, cell with vacuum): from 69 s (40 k-points, 6 steps) to 3.2 min (32 k-points, 7 steps) on 16 vCPUs (AMD EPYC), summing to 6.5 min.", "r²SCAN single point, 4 runs (spin-polarised): from 90 s (12 atoms, 1,296 k-points) to 4.3 min (36 atoms, 72 k-points, cell with vacuum) on 16 vCPUs (AMD EPYC), summing to 9.3 min.", "r²SCAN single point, 3 runs (spin-polarised): from 1.7 min (12 atoms, 1,296 k-points) to 2.9 min (24 atoms, 144 k-points, cell with vacuum) on 4 vCPUs, summing to 7.3 min.", "r²SCAN single point (72 atoms, 36 k-points, spin-polarised, cell with vacuum): 5.6 min on 16 vCPUs (AMD EPYC).", "r²SCAN single point (24 atoms, 648 k-points, spin-polarised): 9 s on one H100 GPU.", "r²SCAN relaxation in a fixed cell (24 atoms, 64 k-points, spin-polarised, cell with vacuum, 5 steps): 5.8 min on 4 vCPUs (Intel Xeon Platinum 8259CL).", "r²SCAN relaxation in a fixed cell (72 atoms, 16 k-points, spin-polarised, cell with vacuum, 6 steps): 7.2 min on 16 vCPUs (Intel Xeon).", "Together these used 10 vCPU-hours and 9 s of an H100.", "These runs were for 5 cuts of its faces together."]}}